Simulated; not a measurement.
{"formula": "Li2Mn(AsO4)(CO3)", "space_group": "P2_1/m", "property": "band gap", "method": {"name": "HSE06, without phonons or spin–orbit coupling", "program": "dft", "known_error": "In our tests on 44 magnetic insulators of 3d metals, HSE06 missed the measured gap, mostly an edge of absorption, by 0.7 eV on average, and was usually too wide."}, "notes": ["Whether the gap is direct is judged in the zone of the magnetic cell, which is twice as large as the crystal's primitive cell and folds its bands.", "Excitations within a partly filled d shell can absorb light far below this gap.", "The remaining notes are on the crystal's structure and ground state.", "r²SCAN+U can choose the wrong magnetic order, or give one to a crystal that really has none."], "structure": {"cell": {"a": 5.138, "b": 6.374, "c": 8.578, "beta": 91.87}, "sites": [["Li", "4f", 0.2078, 0.0222, 0.2951], ["Mn", "2e", 0.7739, 0.25, 0.1595], ["C", "2e", 0.7096, 0.25, 0.4529], ["As", "2e", 0.2982, 0.25, 0.9296], ["O", "2e", 0.185, 0.25, 0.1108], ["O", "2e", 0.4993, 0.25, 0.369], ["O", "2e", 0.6295, 0.25, 0.9507], ["O", "2e", 0.7231, 0.25, 0.5996], ["O", "2e", 0.9269, 0.25, 0.3734], ["O", "4f", 0.1965, 0.0461, 0.8199]], "relaxed_in": "r²SCAN+U (U = 1.7 eV on Mn)", "starting_structure": "a calculated one from the Materials Project"}, "values": {"band_gap_eV": 2.94, "gap_type": "indirect", "least_direct_gap_eV": 3.08, "sizes_of_the_largest_moments_within_atomic_spheres_μB": {"Mn": 3.32}}, "ground_state": {"method": "r²SCAN+U", "program": "dft", "energy_above_hull_meV_per_atom": 39, "band_gap_eV": 1.44, "magnetic_order": "antiferromagnetic"}, "run_times": {"this_property": ["HSE06 single point with band energies (48 atoms, 18 k-points, bands at 6 k-points, spin-polarised): 48 s on 32 vCPUs (Intel Xeon)."]}}